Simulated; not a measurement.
{"material": "amorphous Ge₂In₂O₇ on GaN", "family": "amorphous insulators on GaN and silicon carbide", "design": {"channel": "GaN", "host": "In", "guest": "Ge", "share": 0.5, "nitrogen": 0}, "what": "one periodic stack of amorphous Ge₂In₂O₇ and GaN(0001), with two interfaces", "formula": "Ga120In22Ge22H18N120O86", "method": "Quenched from the melt with the learned potential PET-MAD, and partly relaxed in r²SCAN with the channel's inner planes held. The barriers use this stack's line-up, HSE06 edges for the channel, and dielectric-dependent PBE0 edges for the vibrating glass. The channel is two mirrored halves, whose backs are capped with hydrogen and face each other across a gap.", "check_against_measurements": {"summary": "Barriers for holes were compared with 18 photoemission values from three groups, mostly of simple oxides on GaN. A change of insulator within one group's values was 0.63 eV off, against 1.03 eV for predicting no change, but among the metal oxides alone it was hardly better than predicting no change. Barriers for electrons failed the same check (1.6 eV off, no better than no change), and oxynitrides, the interface's own dipole and the other properties are unchecked.", "properties": {"barrier for holes": {"bar": "missed, with an error in a change of 0.63 eV, where 0.5 was allowed and predicting no change gives 1.03", "least_change_taken_as_resolved": "0.65 eV"}}, "failed": {"barrier for electrons": "an error in a change of 1.63 eV, against a bar of 0.50 and 1.60 for predicting no change"}}, "known_limit": "Against 12 measured cases on GaN and SiC, ten of this method's conduction edges were within about 0.8 eV, as often high as low. MgO's was about 3 eV too low, and that of an oxide of Al and Ti 1.5 eV too high. So a change in the barrier for electrons between insulators was no better than predicting none.", "caveats": ["By our own rule, a cell is partly crystallised if its cations' strongest Bragg peak is over half a perfect crystal's. Glassy ones have 0.15 to 0.4 of it, and some lie between.", "The hybrid's gaps of these glasses can miss those of real films by about 2 eV either way. Silica's is 9.9 eV against a measured 8.9 (Afanas'ev and Stesmans, 2000), and MgO's barriers on GaN are 2.3 eV for holes and 0.1 for electrons, against a measured 1.2 and 2.8 (Supardan and colleagues, 2019)."], "quench_ps": 13.8, "partly_crystallised": false, "strongest_bragg_peak_of_the_cations": 0.215, "barriers_ev": {"electrons": -0.717, "holes": 1.528}, "r2scan_gap_at_one_k_point_ev": 1.808, "largest_force_left_ev_angstrom": 0.053, "structure_from_learned_potential": {"lattice_angstrom": [[9.567, 5.524, 0.0], [-9.567, 5.524, 0.0], [0.0, 0.0, 47.597]], "sites_fractional": [["Ga", 0.9999, 0.5028, 0.5893], ["Ga", 0.1644, 0.8376, 0.5901], ["Ga", 0.9898, 0.9988, 0.5932], ["Ga", 0.1679, 0.337, 0.5897], ["Ga", 0.3313, 0.6679, 0.5897], ["Ga", 0.3339, 0.1726, 0.5891], ["Ga", 0.503, 0.499, 0.5883], ["Ga", 0.6634, 0.833, 0.5882], ["Ga", 0.4983, 0.0032, 0.5893], ["Ga", 0.6656, 0.3354, 0.5889], ["Ga", 0.8317, 0.6681, 0.5911], ["Ga", 0.8305, 0.1685, 0.5881], ["N", 0.1667, 0.6711, 0.5762], ["N", 0.3314, 0.0032, 0.5764], ["N", 0.1607, 0.1647, 0.5779], ["N", 0.3357, 0.5026, 0.5761], ["N", 0.497, 0.8354, 0.576], ["N", 0.4997, 0.3337, 0.5745], ["N", 0.6662, 0.6676, 0.5758], ["N", 0.8301, 0.0008, 0.5758], ["N", 0.6637, 0.1679, 0.5754], ["N", 0.8326, 0.5017, 0.576], ["N", 0.9977, 0.8381, 0.577], ["N", 0.0006, 0.3357, 0.5759], ["Ga", 0.1668, 0.6675, 0.5353], ["Ga", 0.3329, 0.0001, 0.5353], ["Ga", 0.1649, 0.1655, 0.536], ["Ga", 0.3337, 0.5004, 0.5352], ["Ga", 0.4995, 0.8336, 0.5351], ["Ga", 0.5, 0.3332, 0.5344], ["Ga", 0.6672, 0.6666, 0.5351], ["Ga", 0.8338, 0.0001, 0.5351], ["Ga", 0.6661, 0.1668, 0.5348], ["Ga", 0.8333, 0.5006, 0.5353], ["Ga", 0.9995, 0.8344, 0.536], ["Ga", 0.0004, 0.334, 0.5351], ["N", 0.0, 0.5, 0.5215], ["N", 0.1667, 0.8333, 0.5215], ["N", 0.0, 0.0, 0.5215], ["N", 0.1667, 0.3333, 0.5215], ["N", 0.3333, 0.6667, 0.5215], ["N", 0.3333, 0.1667, 0.5215], ["N", 0.5, 0.5, 0.5215], ["N", 0.6667, 0.8333, 0.5215], ["N", 0.5, 0.0, 0.5215], ["N", 0.6667, 0.3333, 0.5215], ["N", 0.8333, 0.6667, 0.5215], ["N", 0.8333, 0.1667, 0.5215], ["Ga", 0.0, 0.5, 0.4803], ["Ga", 0.1667, 0.8333, 0.4803], ["Ga", 0.0, 0.0, 0.4803], ["Ga", 0.1667, 0.3333, 0.4803], ["Ga", 0.3333, 0.6667, 0.4803], ["Ga", 0.3333, 0.1667, 0.4803], ["Ga", 0.5, 0.5, 0.4803], ["Ga", 0.6667, 0.8333, 0.4803], ["Ga", 0.5, 0.0, 0.4803], ["Ga", 0.6667, 0.3333, 0.4803], ["Ga", 0.8333, 0.6667, 0.4803], ["Ga", 0.8333, 0.1667, 0.4803], ["N", 0.1667, 0.6667, 0.4669], ["N", 0.3333, 1.0, 0.4669], ["N", 0.1667, 0.1667, 0.4669], ["N", 0.3333, 0.5, 0.4669], ["N", 0.5, 0.8333, 0.4669], ["N", 0.5, 0.3333, 0.4669], ["N", 0.6667, 0.6667, 0.4669], ["N", 0.8333, 1.0, 0.4669], ["N", 0.6667, 0.1667, 0.4669], ["N", 0.8333, 0.5, 0.4669], ["N", 0.0, 0.8333, 0.4669], ["N", 1.0, 0.3333, 0.4669], ["Ga", 0.1667, 0.6667, 0.4258], ["Ga", 0.3333, 1.0, 0.4258], ["Ga", 0.1667, 0.1667, 0.4258], ["Ga", 0.3333, 0.5, 0.4258], ["Ga", 0.5, 0.8333, 0.4258], ["Ga", 0.5, 0.3333, 0.4258], ["Ga", 0.6667, 0.6667, 0.4258], ["Ga", 0.8333, 1.0, 0.4258], ["Ga", 0.6667, 0.1667, 0.4258], ["Ga", 0.8333, 0.5, 0.4258], ["Ga", 0.0, 0.8333, 0.4258], ["Ga", 1.0, 0.3333, 0.4258], ["N", 0.0, 0.5, 0.4123], ["N", 0.1667, 0.8333, 0.4123], ["N", 0.0, 0.0, 0.4123], ["N", 0.1667, 0.3333, 0.4123], ["N", 0.3333, 0.6667, 0.4123], ["N", 0.3333, 0.1667, 0.4123], ["N", 0.5, 0.5, 0.4123], ["N", 0.6667, 0.8333, 0.4123], ["N", 0.5, 0.0, 0.4123], ["N", 0.6667, 0.3333, 0.4123], ["N", 0.8333, 0.6667, 0.4123], ["N", 0.8333, 0.1667, 0.4123], ["Ga", 0.0, 0.5, 0.3712], ["Ga", 0.1667, 0.8333, 0.3712], ["Ga", 0.0, 0.0, 0.3712], ["Ga", 0.1667, 0.3333, 0.3712], ["Ga", 0.3333, 0.6667, 0.3712], ["Ga", 0.3333, 0.1667, 0.3712], ["Ga", 0.5, 0.5, 0.3712], ["Ga", 0.6667, 0.8333, 0.3712], ["Ga", 0.5, 0.0, 0.3712], ["Ga", 0.6667, 0.3333, 0.3712], ["Ga", 0.8333, 0.6667, 0.3712], ["Ga", 0.8333, 0.1667, 0.3712], ["N", 0.1667, 0.6667, 0.3578], ["N", 0.3333, 1.0, 0.3578], ["N", 0.1667, 0.1667, 0.3578], ["N", 0.3333, 0.5, 0.3578], ["N", 0.5, 0.8333, 0.3578], ["N", 0.5, 0.3333, 0.3578], ["N", 0.6667, 0.6667, 0.3578], ["N", 0.8333, 1.0, 0.3578], ["N", 0.6667, 0.1667, 0.3578], ["N", 0.8333, 0.5, 0.3578], ["N", 0.0, 0.8333, 0.3578], ["N", 1.0, 0.3333, 0.3578], ["H", 0.3333, 1.0, 0.3363], ["H", 0.1667, 0.1667, 0.3363], ["H", 0.3333, 0.5, 0.3363], ["H", 0.5, 0.8333, 0.3363], ["H", 0.6667, 0.6667, 0.3363], ["H", 0.6667, 0.1667, 0.3363], ["H", 0.8333, 0.5, 0.3363], ["H", 0.0, 0.8333, 0.3363], ["H", 1.0, 0.3333, 0.3363], ["Ga", 0.0048, 0.4976, 0.9989], ["Ga", 0.1692, 0.8317, 0.9992], ["Ga", 0.0046, 0.9997, 0.9994], ["Ga", 0.1685, 0.3343, 0.0009], ["Ga", 0.3328, 0.6624, 0.9989], ["Ga", 0.34, 0.1706, 0.0007], ["Ga", 0.5024, 0.498, 0.0012], ["Ga", 0.6663, 0.8294, 0.0007], ["Ga", 0.5051, 0.9942, 0.9985], ["Ga", 0.6656, 0.3262, 0.0008], ["Ga", 0.8361, 0.6649, 0.0001], ["Ga", 0.8333, 0.1638, 0.001], ["N", 0.1687, 0.6661, 0.0134], ["N", 0.3383, 0.9997, 0.0121], ["N", 0.1699, 0.167, 0.0134], ["N", 0.3348, 0.4976, 0.0137], ["N", 0.4993, 0.8264, 0.0136], ["N", 0.5038, 0.3335, 0.0148], ["N", 0.6709, 0.6661, 0.0139], ["N", 0.8352, 0.9948, 0.0132], ["N", 0.667, 0.1591, 0.0144], ["N", 0.8359, 0.497, 0.0122], ["N", 0.0016, 0.8329, 0.0131], ["N", 0.0006, 0.3318, 0.0141], ["Ga", 0.1672, 0.6667, 0.0541], ["Ga", 0.3344, 0.9997, 0.0537], ["Ga", 0.1671, 0.1668, 0.0544], ["Ga", 0.3335, 0.5001, 0.0545], ["Ga", 0.4996, 0.8324, 0.0543], ["Ga", 0.5005, 0.3333, 0.055], ["Ga", 0.6675, 0.6669, 0.0546], ["Ga", 0.8337, 0.9991, 0.0543], ["Ga", 0.6663, 0.1649, 0.0547], ["Ga", 0.834, 0.4995, 0.0539], ["Ga", 0.0004, 0.8336, 0.0542], ["Ga", 1.0, 0.3335, 0.0546], ["N", 0.0, 0.5, 0.068], ["N", 0.1667, 0.8333, 0.068], ["N", 0.0, 0.0, 0.068], ["N", 0.1667, 0.3333, 0.068], ["N", 0.3333, 0.6667, 0.068], ["N", 0.3333, 0.1667, 0.068], ["N", 0.5, 0.5, 0.068], ["N", 0.6667, 0.8333, 0.068], ["N", 0.5, 0.0, 0.068], ["N", 0.6667, 0.3333, 0.068], ["N", 0.8333, 0.6667, 0.068], ["N", 0.8333, 0.1667, 0.068], ["Ga", 0.0, 0.5, 0.1091], ["Ga", 0.1667, 0.8333, 0.1091], ["Ga", 0.0, 0.0, 0.1091], ["Ga", 0.1667, 0.3333, 0.1091], ["Ga", 0.3333, 0.6667, 0.1091], ["Ga", 0.3333, 0.1667, 0.1091], ["Ga", 0.5, 0.5, 0.1091], ["Ga", 0.6667, 0.8333, 0.1091], ["Ga", 0.5, 0.0, 0.1091], ["Ga", 0.6667, 0.3333, 0.1091], ["Ga", 0.8333, 0.6667, 0.1091], ["Ga", 0.8333, 0.1667, 0.1091], ["N", 0.1667, 0.6667, 0.1226], ["N", 0.3333, 1.0, 0.1226], ["N", 0.1667, 0.1667, 0.1226], ["N", 0.3333, 0.5, 0.1226], ["N", 0.5, 0.8333, 0.1226], ["N", 0.5, 0.3333, 0.1226], ["N", 0.6667, 0.6667, 0.1226], ["N", 0.8333, 1.0, 0.1226], ["N", 0.6667, 0.1667, 0.1226], ["N", 0.8333, 0.5, 0.1226], ["N", 0.0, 0.8333, 0.1226], ["N", 1.0, 0.3333, 0.1226], ["Ga", 0.1667, 0.6667, 0.1637], ["Ga", 0.3333, 1.0, 0.1637], ["Ga", 0.1667, 0.1667, 0.1637], ["Ga", 0.3333, 0.5, 0.1637], ["Ga", 0.5, 0.8333, 0.1637], ["Ga", 0.5, 0.3333, 0.1637], ["Ga", 0.6667, 0.6667, 0.1637], ["Ga", 0.8333, 1.0, 0.1637], ["Ga", 0.6667, 0.1667, 0.1637], ["Ga", 0.8333, 0.5, 0.1637], ["Ga", 0.0, 0.8333, 0.1637], ["Ga", 1.0, 0.3333, 0.1637], ["N", 0.0, 0.5, 0.1771], ["N", 0.1667, 0.8333, 0.1771], ["N", 0.0, 0.0, 0.1771], ["N", 0.1667, 0.3333, 0.1771], ["N", 0.3333, 0.6667, 0.1771], ["N", 0.3333, 0.1667, 0.1771], ["N", 0.5, 0.5, 0.1771], ["N", 0.6667, 0.8333, 0.1771], ["N", 0.5, 0.0, 0.1771], ["N", 0.6667, 0.3333, 0.1771], ["N", 0.8333, 0.6667, 0.1771], ["N", 0.8333, 0.1667, 0.1771], ["Ga", 0.0, 0.5, 0.2183], ["Ga", 0.1667, 0.8333, 0.2183], ["Ga", 0.0, 0.0, 0.2183], ["Ga", 0.1667, 0.3333, 0.2183], ["Ga", 0.3333, 0.6667, 0.2183], ["Ga", 0.3333, 0.1667, 0.2183], ["Ga", 0.5, 0.5, 0.2183], ["Ga", 0.6667, 0.8333, 0.2183], ["Ga", 0.5, 0.0, 0.2183], ["Ga", 0.6667, 0.3333, 0.2183], ["Ga", 0.8333, 0.6667, 0.2183], ["Ga", 0.8333, 0.1667, 0.2183], ["N", 0.1667, 0.6667, 0.2317], ["N", 0.3333, 1.0, 0.2317], ["N", 0.1667, 0.1667, 0.2317], ["N", 0.3333, 0.5, 0.2317], ["N", 0.5, 0.8333, 0.2317], ["N", 0.5, 0.3333, 0.2317], ["N", 0.6667, 0.6667, 0.2317], ["N", 0.8333, 1.0, 0.2317], ["N", 0.6667, 0.1667, 0.2317], ["N", 0.8333, 0.5, 0.2317], ["N", 0.0, 0.8333, 0.2317], ["N", 1.0, 0.3333, 0.2317], ["H", 0.3333, 1.0, 0.2531], ["H", 0.1667, 0.1667, 0.2531], ["H", 0.3333, 0.5, 0.2531], ["H", 0.5, 0.8333, 0.2531], ["H", 0.6667, 0.6667, 0.2531], ["H", 0.6667, 0.1667, 0.2531], ["H", 0.8333, 0.5, 0.2531], ["H", 0.0, 0.8333, 0.2531], ["H", 1.0, 0.3333, 0.2531], ["O", 0.8676, 0.4274, 0.8415], ["O", 0.1097, 0.4578, 0.8121], ["Ge", 0.5103, 0.3328, 0.6479], ["O", 0.6748, 0.1928, 0.8281], ["Ge", 0.0012, 0.1725, 0.9493], ["Ge", 0.8008, 0.1437, 0.9029], ["O", 0.5031, 0.9495, 0.961], ["O", 0.2673, 0.6659, 0.7195], ["O", 0.1988, 0.0658, 0.6838], ["O", 0.8244, 0.1771, 0.6264], ["In", 0.1206, 0.8544, 0.7708], ["In", 0.4789, 0.4999, 0.8281], ["O", 0.0379, 0.2349, 0.6806], ["Ge", 0.8645, 0.2641, 0.844], ["In", 0.6435, 0.2872, 0.7606], ["O", 0.9123, 0.1888, 0.8168], ["Ge", 0.1968, 0.5886, 0.7523], ["In", 0.2952, 0.1636, 0.8222], ["O", 0.4944, 0.106, 0.78], ["Ge", 0.6647, 0.6429, 0.9468], ["O", 0.1736, 0.6976, 0.7764], ["In", 0.3101, 0.1055, 0.7229], ["In", 0.3635, 0.5122, 0.6485], ["O", 0.2565, 0.7621, 0.866], ["In", 0.4621, 0.5612, 0.8946], ["In", 0.5186, 0.6515, 0.7559], ["O", 0.7635, 0.4116, 0.7933], ["O", 0.3437, 0.6685, 0.6286], ["O", 0.6462, 0.7953, 0.9603], ["Ge", 0.5611, 0.045, 0.806], ["Ge", 0.1828, 0.2191, 0.6849], ["O", 0.2592, 0.452, 0.9137], ["O", 0.1135, 0.1763, 0.8374], ["O", 0.491, 0.2913, 0.7311], ["O", 0.2032, 0.2356, 0.7229], ["O", 0.0865, 0.8504, 0.9082], ["O", 0.8808, 0.556, 0.8976], ["In", 0.0545, 0.5714, 0.8709], ["Ge", 0.1872, 0.5222, 0.9393], ["O", 0.4546, 0.7575, 0.91], ["O", 0.0103, 0.5106, 0.6278], ["O", 0.1772, 0.3616, 0.6282], ["Ge", 0.6825, 0.3797, 0.829], ["O", 0.6463, 0.3245, 0.6275], ["In", 0.3108, 0.0159, 0.6516], ["O", 0.4952, 0.1881, 0.6718], ["O", 0.7437, 0.1964, 0.7383], ["O", 0.6928, 0.9796, 0.9154], ["O", 0.7229, 0.5715, 0.8311], ["O", 0.7896, 0.8248, 0.6791], ["O", 0.6416, 0.9606, 0.79], ["O", 0.0358, 0.0394, 0.96], ["O", 0.0623, 0.6957, 0.8331], ["O", 0.8476, 0.3377, 0.6751], ["O", 0.6015, 0.5914, 0.7201], ["In", 0.2223, 0.0147, 0.9361], ["In", 0.4843, 0.8413, 0.6522], ["Ge", 0.7191, 0.4013, 0.8961], ["O", 0.7925, 0.106, 0.8661], ["In", 0.6703, 0.1759, 0.654], ["O", 0.165, 0.1198, 0.9016], ["In", 0.8901, 0.3772, 0.7159], ["O", 0.355, 0.1955, 0.9619], ["Ge", 0.636, 0.7437, 0.6986], ["O", 0.22, 0.8897, 0.729], ["O", 0.5051, 0.3183, 0.8173], ["O", 0.4853, 0.6831, 0.678], ["O", 0.6254, 0.353, 0.8653], ["O", 0.6528, 0.831, 0.6271], ["Ge", 0.228, 0.8544, 0.8376], ["O", 0.953, 0.004, 0.6323], ["O", 0.233, 0.9558, 0.8071], ["In", 0.4629, 0.8194, 0.8673], ["O", 0.6079, 0.6163, 0.7895], ["O", 0.5038, 0.4736, 0.6271], ["O", 0.7556, 0.4541, 0.7285], ["O", 0.9214, 0.9081, 0.8697], ["Ge", 0.116, 0.305, 0.8078], ["O", 0.8453, 0.1464, 0.9632], ["In", 0.0044, 0.6663, 0.9344], ["O", 0.975, 0.1948, 0.9134], ["In", 0.1629, 0.2923, 0.8817], ["O", 0.0474, 0.663, 0.6889], ["O", 0.6441, 0.2708, 0.9647], ["O", 0.6577, 0.6608, 0.9115], ["In", 0.7473, 0.0236, 0.7521], ["O", 0.9147, 0.0114, 0.7378], ["O", 0.0543, 0.2341, 0.7738], ["Ge", 0.0854, 0.9614, 0.8823], ["O", 0.4909, 0.0065, 0.6287], ["O", 0.0311, 0.5114, 0.9604], ["O", 0.6277, 0.4633, 0.6741], ["O", 0.8499, 0.8687, 0.8053], ["O", 0.2214, 0.9935, 0.8575], ["O", 0.5145, 0.6748, 0.8548], ["In", 0.9964, 0.3336, 0.6476], ["O", 0.1479, 0.8338, 0.9614], ["Ge", 0.5124, 0.2367, 0.941], ["In", 0.9855, 0.5416, 0.7988], ["O", 0.4368, 0.9292, 0.8318], ["O", 0.9182, 0.6898, 0.7813], ["O", 0.3166, 0.545, 0.7646], ["O", 0.4245, 0.0909, 0.92], ["O", 0.5257, 0.5036, 0.9633], ["O", 0.8329, 0.674, 0.6288], ["O", 0.3676, 0.3958, 0.8659], ["O", 0.1417, 0.3364, 0.9613], ["O", 0.0202, 0.3593, 0.8675], ["Ge", 0.6117, 0.4375, 0.7097], ["O", 0.7568, 0.2703, 0.908], ["O", 0.1615, 0.845, 0.629], ["O", 0.3519, 0.1929, 0.6279], ["O", 0.3425, 0.8767, 0.6784], ["O", 0.6902, 0.9964, 0.6693], ["O", 0.2964, 0.3489, 0.805], ["Ge", 0.2132, 0.7715, 0.7027], ["O", 0.6171, 0.827, 0.7296], ["O", 0.8276, 0.6682, 0.96], ["O", 0.1807, 0.0628, 0.7613], ["O", 0.3275, 0.6388, 0.9606], ["O", 0.0215, 0.4586, 0.7491], ["O", 0.1346, 0.6031, 0.9132], ["Ge", 0.0779, 0.1348, 0.7493], ["In", 0.9874, 0.6659, 0.6482], ["Ge", 0.7855, 0.691, 0.8024], ["O", 0.5951, 0.3923, 0.9204], ["Ge", 0.794, 0.9352, 0.6502], ["O", 0.3497, 0.3526, 0.6743], ["In", 0.8954, 0.0068, 0.8366], ["Ge", 0.5565, 0.866, 0.9379]]}, "structure_after_r2scan": {"lattice_angstrom": [[9.567, 5.524, 0.0], [-9.567, 5.524, 0.0], [0.0, 0.0, 47.597]], "sites_fractional": [["Ga", 0.0003, 0.5037, 0.5893], ["Ga", 0.1647, 0.8379, 0.5899], ["Ga", 0.9908, 0.9999, 0.5928], ["Ga", 0.1686, 0.3379, 0.5898], ["Ga", 0.3322, 0.6684, 0.5896], ["Ga", 0.3345, 0.1731, 0.589], ["Ga", 0.5037, 0.4996, 0.5883], ["Ga", 0.6644, 0.8336, 0.588], ["Ga", 0.499, 0.0037, 0.5892], ["Ga", 0.6659, 0.3357, 0.5889], ["Ga", 0.8322, 0.6689, 0.5908], ["Ga", 0.8312, 0.1695, 0.5881], ["N", 0.1675, 0.6715, 0.5763], ["N", 0.3321, 0.0037, 0.5764], ["N", 0.1616, 0.1657, 0.5779], ["N", 0.3364, 0.5031, 0.5762], ["N", 0.4979, 0.836, 0.576], ["N", 0.5004, 0.3344, 0.5746], ["N", 0.6666, 0.6681, 0.5758], ["N", 0.8309, 0.0018, 0.5758], ["N", 0.6643, 0.1686, 0.5755], ["N", 0.8329, 0.502, 0.5761], ["N", 0.9983, 0.8389, 0.5769], ["N", 0.0015, 0.3369, 0.576], ["Ga", 0.1669, 0.6675, 0.5353], ["Ga", 0.333, 0.0003, 0.5352], ["Ga", 0.165, 0.1657, 0.5359], ["Ga", 0.3339, 0.5005, 0.5351], ["Ga", 0.4996, 0.8337, 0.535], ["Ga", 0.5002, 0.3334, 0.5343], ["Ga", 0.6672, 0.6666, 0.535], ["Ga", 0.8339, 0.0003, 0.535], ["Ga", 0.6662, 0.167, 0.5348], ["Ga", 0.8333, 0.5006, 0.5353], ["Ga", 0.9996, 0.8345, 0.5358], ["Ga", 0.0005, 0.3342, 0.535], ["N", 0.0, 0.5, 0.5215], ["N", 0.1667, 0.8333, 0.5215], ["N", 0.0, 0.0, 0.5215], ["N", 0.1667, 0.3333, 0.5215], ["N", 0.3333, 0.6667, 0.5215], ["N", 0.3333, 0.1667, 0.5215], ["N", 0.5, 0.5, 0.5215], ["N", 0.6667, 0.8333, 0.5215], ["N", 0.5, 0.0, 0.5215], ["N", 0.6667, 0.3333, 0.5215], ["N", 0.8333, 0.6667, 0.5215], ["N", 0.8333, 0.1667, 0.5215], ["Ga", 0.0, 0.5, 0.4803], ["Ga", 0.1667, 0.8333, 0.4803], ["Ga", 0.0, 0.0, 0.4803], ["Ga", 0.1667, 0.3333, 0.4803], ["Ga", 0.3333, 0.6667, 0.4803], ["Ga", 0.3333, 0.1667, 0.4803], ["Ga", 0.5, 0.5, 0.4803], ["Ga", 0.6667, 0.8333, 0.4803], ["Ga", 0.5, 0.0, 0.4803], ["Ga", 0.6667, 0.3333, 0.4803], ["Ga", 0.8333, 0.6667, 0.4803], ["Ga", 0.8333, 0.1667, 0.4803], ["N", 0.1667, 0.6667, 0.4669], ["N", 0.3333, 1.0, 0.4669], ["N", 0.1667, 0.1667, 0.4669], ["N", 0.3333, 0.5, 0.4669], ["N", 0.5, 0.8333, 0.4669], ["N", 0.5, 0.3333, 0.4669], ["N", 0.6667, 0.6667, 0.4669], ["N", 0.8333, 1.0, 0.4669], ["N", 0.6667, 0.1667, 0.4669], ["N", 0.8333, 0.5, 0.4669], ["N", 0.0, 0.8333, 0.4669], ["N", 1.0, 0.3333, 0.4669], ["Ga", 0.1667, 0.6667, 0.4258], ["Ga", 0.3333, 1.0, 0.4258], ["Ga", 0.1667, 0.1667, 0.4258], ["Ga", 0.3333, 0.5, 0.4258], ["Ga", 0.5, 0.8333, 0.4258], ["Ga", 0.5, 0.3333, 0.4258], ["Ga", 0.6667, 0.6667, 0.4258], ["Ga", 0.8333, 1.0, 0.4258], ["Ga", 0.6667, 0.1667, 0.4258], ["Ga", 0.8333, 0.5, 0.4258], ["Ga", 0.0, 0.8333, 0.4258], ["Ga", 1.0, 0.3333, 0.4258], ["N", 0.0, 0.5, 0.4123], ["N", 0.1667, 0.8333, 0.4123], ["N", 0.0, 0.0, 0.4123], ["N", 0.1667, 0.3333, 0.4123], ["N", 0.3333, 0.6667, 0.4123], ["N", 0.3333, 0.1667, 0.4123], ["N", 0.5, 0.5, 0.4123], ["N", 0.6667, 0.8333, 0.4123], ["N", 0.5, 0.0, 0.4123], ["N", 0.6667, 0.3333, 0.4123], ["N", 0.8333, 0.6667, 0.4123], ["N", 0.8333, 0.1667, 0.4123], ["Ga", 0.0, 0.5, 0.3712], ["Ga", 0.1667, 0.8333, 0.3712], ["Ga", 0.0, 0.0, 0.3712], ["Ga", 0.1667, 0.3333, 0.3712], ["Ga", 0.3333, 0.6667, 0.3712], ["Ga", 0.3333, 0.1667, 0.3712], ["Ga", 0.5, 0.5, 0.3712], ["Ga", 0.6667, 0.8333, 0.3712], ["Ga", 0.5, 0.0, 0.3712], ["Ga", 0.6667, 0.3333, 0.3712], ["Ga", 0.8333, 0.6667, 0.3712], ["Ga", 0.8333, 0.1667, 0.3712], ["N", 0.1667, 0.6667, 0.3578], ["N", 0.3333, 1.0, 0.3578], ["N", 0.1667, 0.1667, 0.3578], ["N", 0.3333, 0.5, 0.3578], ["N", 0.5, 0.8333, 0.3578], ["N", 0.5, 0.3333, 0.3578], ["N", 0.6667, 0.6667, 0.3578], ["N", 0.8333, 1.0, 0.3578], ["N", 0.6667, 0.1667, 0.3578], ["N", 0.8333, 0.5, 0.3578], ["N", 0.0, 0.8333, 0.3578], ["N", 1.0, 0.3333, 0.3578], ["H", 0.3333, 1.0, 0.3363], ["H", 0.1667, 0.1667, 0.3363], ["H", 0.3333, 0.5, 0.3363], ["H", 0.5, 0.8333, 0.3363], ["H", 0.6667, 0.6667, 0.3363], ["H", 0.6667, 0.1667, 0.3363], ["H", 0.8333, 0.5, 0.3363], ["H", 0.0, 0.8333, 0.3363], ["H", 1.0, 0.3333, 0.3363], ["Ga", 0.0037, 0.4978, 0.9988], ["Ga", 0.1683, 0.8324, 0.9992], ["Ga", 0.0031, 0.9996, 0.9996], ["Ga", 0.1666, 0.3332, 0.0007], ["Ga", 0.331, 0.6618, 0.9993], ["Ga", 0.3387, 0.1714, 0.0005], ["Ga", 0.5015, 0.4988, 0.0009], ["Ga", 0.6659, 0.8306, 0.0006], ["Ga", 0.5033, 0.9943, 0.9984], ["Ga", 0.6638, 0.3254, 0.0006], ["Ga", 0.8354, 0.6653, 0.0002], ["Ga", 0.8311, 0.1635, 0.0011], ["N", 0.1674, 0.6665, 0.0133], ["N", 0.3375, 0.0005, 0.0119], ["N", 0.1685, 0.1667, 0.0133], ["N", 0.3333, 0.4967, 0.0135], ["N", 0.4988, 0.8267, 0.0135], ["N", 0.503, 0.3345, 0.0145], ["N", 0.6701, 0.667, 0.0137], ["N", 0.8344, 0.9955, 0.0132], ["N", 0.6654, 0.1592, 0.0143], ["N", 0.8344, 0.4966, 0.0119], ["N", 0.0009, 0.8331, 0.0131], ["N", 0.9991, 0.3315, 0.0139], ["Ga", 0.1669, 0.6668, 0.0542], ["Ga", 0.3343, 0.9999, 0.0537], ["Ga", 0.167, 0.1669, 0.0545], ["Ga", 0.3332, 0.4998, 0.0545], ["Ga", 0.4995, 0.8325, 0.0544], ["Ga", 0.5004, 0.3336, 0.0549], ["Ga", 0.6673, 0.667, 0.0547], ["Ga", 0.8336, 0.9992, 0.0544], ["Ga", 0.6661, 0.1651, 0.0547], ["Ga", 0.8338, 0.4994, 0.0539], ["Ga", 0.0003, 0.8336, 0.0543], ["Ga", 0.9998, 0.3335, 0.0546], ["N", 0.0, 0.5, 0.068], ["N", 0.1667, 0.8333, 0.068], ["N", 0.0, 0.0, 0.068], ["N", 0.1667, 0.3333, 0.068], ["N", 0.3333, 0.6667, 0.068], ["N", 0.3333, 0.1667, 0.068], ["N", 0.5, 0.5, 0.068], ["N", 0.6667, 0.8333, 0.068], ["N", 0.5, 0.0, 0.068], ["N", 0.6667, 0.3333, 0.068], ["N", 0.8333, 0.6667, 0.068], ["N", 0.8333, 0.1667, 0.068], ["Ga", 0.0, 0.5, 0.1091], ["Ga", 0.1667, 0.8333, 0.1091], ["Ga", 0.0, 0.0, 0.1091], ["Ga", 0.1667, 0.3333, 0.1091], ["Ga", 0.3333, 0.6667, 0.1091], ["Ga", 0.3333, 0.1667, 0.1091], ["Ga", 0.5, 0.5, 0.1091], ["Ga", 0.6667, 0.8333, 0.1091], ["Ga", 0.5, 0.0, 0.1091], ["Ga", 0.6667, 0.3333, 0.1091], ["Ga", 0.8333, 0.6667, 0.1091], ["Ga", 0.8333, 0.1667, 0.1091], ["N", 0.1667, 0.6667, 0.1226], ["N", 0.3333, 1.0, 0.1226], ["N", 0.1667, 0.1667, 0.1226], ["N", 0.3333, 0.5, 0.1226], ["N", 0.5, 0.8333, 0.1226], ["N", 0.5, 0.3333, 0.1226], ["N", 0.6667, 0.6667, 0.1226], ["N", 0.8333, 1.0, 0.1226], ["N", 0.6667, 0.1667, 0.1226], ["N", 0.8333, 0.5, 0.1226], ["N", 0.0, 0.8333, 0.1226], ["N", 1.0, 0.3333, 0.1226], ["Ga", 0.1667, 0.6667, 0.1637], ["Ga", 0.3333, 1.0, 0.1637], ["Ga", 0.1667, 0.1667, 0.1637], ["Ga", 0.3333, 0.5, 0.1637], ["Ga", 0.5, 0.8333, 0.1637], ["Ga", 0.5, 0.3333, 0.1637], ["Ga", 0.6667, 0.6667, 0.1637], ["Ga", 0.8333, 1.0, 0.1637], ["Ga", 0.6667, 0.1667, 0.1637], ["Ga", 0.8333, 0.5, 0.1637], ["Ga", 0.0, 0.8333, 0.1637], ["Ga", 1.0, 0.3333, 0.1637], ["N", 0.0, 0.5, 0.1771], ["N", 0.1667, 0.8333, 0.1771], ["N", 0.0, 0.0, 0.1771], ["N", 0.1667, 0.3333, 0.1771], ["N", 0.3333, 0.6667, 0.1771], ["N", 0.3333, 0.1667, 0.1771], ["N", 0.5, 0.5, 0.1771], ["N", 0.6667, 0.8333, 0.1771], ["N", 0.5, 0.0, 0.1771], ["N", 0.6667, 0.3333, 0.1771], ["N", 0.8333, 0.6667, 0.1771], ["N", 0.8333, 0.1667, 0.1771], ["Ga", 0.0, 0.5, 0.2183], ["Ga", 0.1667, 0.8333, 0.2183], ["Ga", 0.0, 0.0, 0.2183], ["Ga", 0.1667, 0.3333, 0.2183], ["Ga", 0.3333, 0.6667, 0.2183], ["Ga", 0.3333, 0.1667, 0.2183], ["Ga", 0.5, 0.5, 0.2183], ["Ga", 0.6667, 0.8333, 0.2183], ["Ga", 0.5, 0.0, 0.2183], ["Ga", 0.6667, 0.3333, 0.2183], ["Ga", 0.8333, 0.6667, 0.2183], ["Ga", 0.8333, 0.1667, 0.2183], ["N", 0.1667, 0.6667, 0.2317], ["N", 0.3333, 1.0, 0.2317], ["N", 0.1667, 0.1667, 0.2317], ["N", 0.3333, 0.5, 0.2317], ["N", 0.5, 0.8333, 0.2317], ["N", 0.5, 0.3333, 0.2317], ["N", 0.6667, 0.6667, 0.2317], ["N", 0.8333, 1.0, 0.2317], ["N", 0.6667, 0.1667, 0.2317], ["N", 0.8333, 0.5, 0.2317], ["N", 0.0, 0.8333, 0.2317], ["N", 1.0, 0.3333, 0.2317], ["H", 0.3333, 1.0, 0.2531], ["H", 0.1667, 0.1667, 0.2531], ["H", 0.3333, 0.5, 0.2531], ["H", 0.5, 0.8333, 0.2531], ["H", 0.6667, 0.6667, 0.2531], ["H", 0.6667, 0.1667, 0.2531], ["H", 0.8333, 0.5, 0.2531], ["H", 0.0, 0.8333, 0.2531], ["H", 1.0, 0.3333, 0.2531], ["O", 0.8778, 0.439, 0.8419], ["O", 0.1258, 0.4719, 0.8118], ["Ge", 0.5107, 0.3338, 0.6481], ["O", 0.6831, 0.2051, 0.8296], ["Ge", 0.9927, 0.1696, 0.9493], ["Ge", 0.7908, 0.139, 0.9018], ["O", 0.5009, 0.9504, 0.9608], ["O", 0.2685, 0.6663, 0.7187], ["O", 0.1987, 0.0676, 0.6834], ["O", 0.8265, 0.1819, 0.6263], ["In", 0.1363, 0.8637, 0.7712], ["In", 0.4878, 0.5087, 0.8289], ["O", 0.0471, 0.2486, 0.6817], ["Ge", 0.8716, 0.2739, 0.8444], ["In", 0.6537, 0.2909, 0.7611], ["O", 0.9223, 0.2063, 0.8164], ["Ge", 0.2025, 0.5915, 0.7519], ["In", 0.3046, 0.1728, 0.8224], ["O", 0.507, 0.1099, 0.781], ["Ge", 0.6668, 0.6477, 0.9466], ["O", 0.1854, 0.7043, 0.7758], ["In", 0.3198, 0.1109, 0.7215], ["In", 0.3659, 0.5143, 0.6488], ["O", 0.2688, 0.7732, 0.8678], ["In", 0.462, 0.5567, 0.8954], ["In", 0.5222, 0.6462, 0.7554], ["O", 0.7735, 0.4198, 0.7934], ["O", 0.3474, 0.6702, 0.6286], ["O", 0.6514, 0.8035, 0.9594], ["Ge", 0.5725, 0.0541, 0.8081], ["Ge", 0.1867, 0.223, 0.685], ["O", 0.2554, 0.4481, 0.914], ["O", 0.119, 0.1817, 0.836], ["O", 0.5004, 0.2943, 0.7313], ["O", 0.2123, 0.2402, 0.7228], ["O", 0.0792, 0.8519, 0.9077], ["O", 0.8831, 0.5582, 0.8982], ["In", 0.063, 0.5805, 0.8713], ["Ge", 0.186, 0.5225, 0.9393], ["O", 0.4457, 0.7402, 0.9119], ["O", 0.0095, 0.5131, 0.6281], ["O", 0.1789, 0.3642, 0.6283], ["Ge", 0.6929, 0.392, 0.8291], ["O", 0.6456, 0.3235, 0.6276], ["In", 0.3121, 0.0163, 0.6512], ["O", 0.4943, 0.1875, 0.6722], ["O", 0.7534, 0.1953, 0.7402], ["O", 0.6523, 0.9745, 0.9097], ["O", 0.7352, 0.584, 0.8307], ["O", 0.7946, 0.8267, 0.6793], ["O", 0.6605, 0.9728, 0.7939], ["O", 0.0295, 0.0375, 0.9599], ["O", 0.0786, 0.7054, 0.8334], ["O", 0.8482, 0.3361, 0.6758], ["O", 0.61, 0.5925, 0.7199], ["In", 0.2121, 0.0171, 0.9361], ["In", 0.4882, 0.8426, 0.6523], ["Ge", 0.7199, 0.4061, 0.8963], ["O", 0.7998, 0.1111, 0.8651], ["In", 0.6716, 0.1769, 0.654], ["O", 0.158, 0.1199, 0.9008], ["In", 0.8968, 0.3703, 0.7164], ["O", 0.3493, 0.1983, 0.9618], ["Ge", 0.6419, 0.7466, 0.6991], ["O", 0.2286, 0.8955, 0.7286], ["O", 0.5149, 0.3288, 0.8172], ["O", 0.4903, 0.6855, 0.6787], ["O", 0.632, 0.3691, 0.865], ["O", 0.6552, 0.8317, 0.6269], ["Ge", 0.2435, 0.8649, 0.8388], ["O", 0.9552, 0.007, 0.6321], ["O", 0.2484, 0.9647, 0.8077], ["In", 0.4762, 0.8298, 0.8706], ["O", 0.6169, 0.6249, 0.7895], ["O", 0.505, 0.4745, 0.6273], ["O", 0.7651, 0.4534, 0.7282], ["O", 0.9236, 0.9116, 0.8663], ["Ge", 0.1272, 0.3165, 0.8077], ["O", 0.8353, 0.1414, 0.9629], ["In", 0.0054, 0.6688, 0.9346], ["O", 0.9602, 0.1805, 0.9133], ["In", 0.1632, 0.2939, 0.8813], ["O", 0.0503, 0.6682, 0.6889], ["O", 0.6347, 0.2656, 0.9645], ["O", 0.6613, 0.6622, 0.9112], ["In", 0.7583, 0.0235, 0.7549], ["O", 0.9252, 0.0183, 0.7381], ["O", 0.0641, 0.2377, 0.7743], ["Ge", 0.0829, 0.9625, 0.8811], ["O", 0.4928, 0.0073, 0.6287], ["O", 0.0297, 0.5117, 0.9602], ["O", 0.6327, 0.463, 0.674], ["O", 0.8599, 0.8792, 0.8026], ["O", 0.2263, 0.9999, 0.8579], ["O", 0.5133, 0.6763, 0.856], ["In", 0.9981, 0.337, 0.6477], ["O", 0.1465, 0.8364, 0.9612], ["Ge", 0.505, 0.2356, 0.9407], ["In", 0.9965, 0.5506, 0.799], ["O", 0.4494, 0.938, 0.8338], ["O", 0.9317, 0.6988, 0.7816], ["O", 0.3196, 0.5418, 0.7629], ["O", 0.4141, 0.0906, 0.9197], ["O", 0.5251, 0.51, 0.9629], ["O", 0.8327, 0.6767, 0.6285], ["O", 0.3689, 0.3953, 0.8659], ["O", 0.1338, 0.3328, 0.9611], ["O", 0.0273, 0.3667, 0.8677], ["Ge", 0.6217, 0.4392, 0.7097], ["O", 0.7551, 0.2714, 0.9065], ["O", 0.1606, 0.8463, 0.6289], ["O", 0.3539, 0.1938, 0.6278], ["O", 0.3455, 0.878, 0.678], ["O", 0.6943, 0.9979, 0.6691], ["O", 0.3077, 0.3605, 0.8051], ["Ge", 0.2164, 0.7746, 0.7024], ["O", 0.6269, 0.8286, 0.7308], ["O", 0.8278, 0.6703, 0.9601], ["O", 0.1937, 0.0699, 0.7612], ["O", 0.3247, 0.6383, 0.9611], ["O", 0.0267, 0.4625, 0.7496], ["O", 0.1375, 0.6075, 0.9134], ["Ge", 0.0895, 0.1402, 0.7496], ["In", 0.9862, 0.6686, 0.6484], ["Ge", 0.7959, 0.7004, 0.8016], ["O", 0.591, 0.3915, 0.9201], ["Ge", 0.7965, 0.9344, 0.6501], ["O", 0.3542, 0.3542, 0.6741], ["In", 0.8996, 0.0171, 0.8339], ["Ge", 0.5463, 0.8594, 0.9382]]}, "definitions": "The barrier for holes is the channel's valence edge less the insulator's, and that for electrons is the insulator's conduction edge less the channel's. By our own rule, the glass's valence edge passes over one filled level for every 20 anions, which in oxides usually puts it 0.2 to 0.7 eV under the highest, and with nitrogen can put it further. Its conduction edge passes over up to as many empty levels that are spread over fewer than ten atoms.", "run_times": ["r²SCAN and HSE06 on the channel's crystal (4 atoms): 11 s on 16 vCPUs (Intel Xeon).", "melt, quench and vibrations of the glass with PET-MAD, 6 runs (110 atoms): 1,617 to 2,341 s each on 4 vCPUs (AMD EPYC).", "r²SCAN relaxation of the glass in the DFT code, 6 runs (110 atoms): 145 to 661 s each on 16 vCPUs (AMD EPYC).", "levels of the glass in the DFT code, once with HSE06 and twice with dielectric-dependent PBE0, 6 runs (110 atoms): 272 to 592 s each on 16 vCPUs (AMD EPYC, Intel Xeon).", "melt and quench of the insulator on the channel with PET-MAD, 10 runs (298 atoms): 800 to 2,537 s each on 16 vCPUs (AMD EPYC, Intel Xeon).", "r²SCAN relaxation of the stack in the DFT code, 10 runs (388 atoms): 312 to 782 s each on 16 vCPUs (AMD EPYC, Intel Xeon)."]}